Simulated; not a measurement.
{"material": "amorphous SiO₂/largely crystalline HfO₂ with an oxide layer of 75% Ge and 25% Pr", "family": "dipole layers between amorphous silica and largely crystalline hafnia", "design": {"dopant": "Ge", "codopant": "Pr", "share": 25}, "added_cations_1e14_per_cm2": {"Ge": 5.44, "Pr": 1.81}, "method": "Learned potentials made this structure. NEP89 quenched the two films, and PET-MAD relaxed them, and then, with every mass set to 25 u, melted the middle of the stack at 5000 K, held it at 3200 K for 4.5 ps, cooled it to 1400 K in 9 ps and then to 100 K, and relaxed it. r²SCAN in our DFT code at 500 eV (PAW, Γ point, dipole correction) then relaxed it for up to 12 steps, towards 0.12 eV/Å. Atoms tagged 0 stayed where the potentials put them, and those tagged 2 moved as one body. The undoped stacks' and crystalline oxides' values were calculated beforehand in our DFT code, with the same PAW files. A threshold shift is the vacuum step of a blank, which is the same stack with a layer of HfO₂, less this stack's. The learned potential is poor for open 4f shells, so it melted La in place of Pr, and only the DFT relaxation tells the two apart. There Pr is trivalent, with its 4f electrons held in the core, so their levels are left out of the gap.", "check_against_measurements": "This method missed its check: for six elements, differences between mean shifts were 0.32 V off, where 0.25 was allowed and predicting no change gives 0.44. That supports a large change's direction, and not its size. The other quantities are unchecked. No measured shift was compared for Ge. No measured shift was compared for Pr.", "limits": "There is no silicon channel, gate metal or fixed charge, and the layer was put at the interface by hand. The potentials have no explicit long-range electrostatics. PET-MAD's energies favour large dipoles more than r²SCAN's do, so it probably exaggerates differences between layers. The slab's free faces can set its gap. The melt's height is fixed by an assumed volume for each oxide, which the added thickness mostly repeats.", "note": "This is one small glass. Its step scatters from glass to glass by 0.6 to 1.2 V, depending on the layer, so only the mean of many is a prediction. A state's shares are as our DFT code divides it among the atoms, and another division would give other shares.", "caution": "Some of these results are doubtful; see the notes after them.", "zero_of_the_shifts": "The blank only adds HfO₂ to HfO₂, which should shift nothing, yet its vacuum step lies 0.26 ± 0.05 V from that of the stack with no layer, for an unknown cause. So the zero of these shifts is unsure by about that much, and those from the blank were mostly more negative than the measured ones. This layer's mean shift is negative from the blank and positive from the stack with no layer, so the calculation doesn't show which way it moves a threshold.", "threshold_shift_of_all_cells_V": {"mean": -0.194, "standard_error": 0.071, "cells": 126, "mean_from_the_stack_with_no_layer": 0.079}, "r2SCAN": {"vacuum_step_hafnia_less_silica_eV": -0.828, "slab_gap_eV": 4.208, "highest_filled_state_shares": {"Si": 0.0, "O": 0.95, "Hf": 0.05, "Ge": 0.0, "Pr": 0.0}, "lowest_empty_state_shares": {"Si": 0.03, "O": 0.61, "Hf": 0.11, "Ge": 0.21, "Pr": 0.04}, "threshold_shift_V": -1.193, "largest_force_left_eV_per_angstrom": 0.055, "dopants": {"Ge": {"effective_coordination_number": 3.93, "oxygen_bond_angstrom": 1.757, "share_of_its_oxygens_on_Si": 0.2, "share_of_its_oxygens_on_Hf": 0.6}, "Pr": {"effective_coordination_number": 5.27, "oxygen_bond_angstrom": 2.446, "share_of_its_oxygens_on_Si": 0.33, "share_of_its_oxygens_on_Hf": 0.5}}, "Si_O_Si_bridges": 44, "oxygens_on_one_Si": 8, "O_O_bonds": 0}, "structure_from_the_learned_potentials": {"cell_angstrom": [10.5, 10.5, 29.0], "elements": "Si O O Si O O Si O O O O O O O O O O O Si Si O Si O O O O Si Si O O Si O O Si Si O Si O Si Si O O O O Si Si O O O O O O O Si Si O O O Si Si Si O O Si O O O Si O O O Si O Hf Hf O Hf O O O Hf O O Hf O O O O O O Hf Hf Hf O O O O Hf O Hf Hf O O Hf Hf O O Hf O Hf Hf O Hf O Hf O Hf O O O O O Hf O O Hf O O O Hf O O O O O O O O O O O Hf O Hf O Ge O O O O Ge O O O Ge Pr O Pr Ge Ge O O O O O Ge O", "tags": "11011001011100100110111101100100010001010000011110010010001101101000101011122212211221222112121122221112122112222112111122112212112121122122111211111111111111111111111", "positions_angstrom": [[4.712, 0.321, 11.246], [3.498, 6.852, 9.576], [6.627, 9.704, 5.319], [9.089, 0.371, 10.561], [7.639, 6.514, 12.01], [6.718, 4.893, 7.513], [4.509, 2.993, 8.226], [5.891, 2.932, 9.049], [7.6, 8.615, 7.611], [2.484, 3.312, 13.067], [5.196, 5.805, 11.216], [1.082, 1.076, 13.062], [5.556, 5.339, 5.176], [1.045, 4.351, 5.836], [4.308, 10.025, 9.876], [8.348, 3.036, 8.176], [1.243, 9.675, 5.45], [7.4, 4.918, 9.992], [0.846, 5.837, 10.873], [0.204, 8.68, 6.226], [3.773, 7.882, 12.122], [6.726, 0.784, 12.485], [3.418, 0.959, 11.969], [0.865, 7.259, 10.086], [4.457, 6.346, 7.295], [8.305, 0.583, 12.003], [3.792, 6.644, 11.152], [7.862, 9.688, 6.396], [9.864, 2.401, 6.139], [0.284, 4.513, 10.136], [4.021, 10.445, 8.335], [7.293, 3.114, 5.728], [2.915, 6.08, 5.202], [0.463, 2.906, 9.748], [3.371, 5.82, 8.358], [4.822, 3.277, 6.646], [7.117, 3.914, 8.756], [7.887, 10.093, 9.715], [1.555, 5.878, 6.092], [6.704, 6.193, 10.742], [3.652, 4.265, 8.775], [3.831, 10.454, 5.215], [1.917, 5.953, 7.673], [3.85, 1.557, 8.425], [6.113, 4.17, 6.174], [2.154, 1.971, 12.213], [6.557, 7.581, 9.865], [0.52, 9.742, 15.004], [5.907, 1.44, 11.184], [1.891, 1.73, 6.068], [5.171, 9.845, 7.354], [1.639, 2.356, 10.714], [8.015, 0.734, 6.884], [0.844, 2.901, 6.572], [1.228, 0.655, 14.648], [9.223, 9.119, 5.718], [2.683, 10.059, 7.5], [0.941, 3.118, 8.186], [10.476, 8.466, 9.401], [7.681, 8.548, 9.203], [2.395, 0.167, 6.013], [0.078, 5.801, 12.327], [0.302, 1.719, 15.489], [8.362, 2.306, 6.705], [10.36, 9.807, 10.355], [4.749, 7.971, 5.296], [0.517, 7.113, 5.834], [4.431, 6.442, 5.681], [9.044, 7.726, 9.494], [0.293, 8.938, 7.833], [9.726, 1.826, 10.06], [5.069, 9.499, 5.755], [7.635, 8.806, 17.66], [3.791, 3.871, 18.469], [0.991, 9.285, 19.644], [3.684, 9.073, 22.005], [4.801, 7.324, 22.294], [6.166, 0.321, 23.766], [0.0, 5.722, 17.943], [3.682, 5.578, 22.006], [4.799, 0.323, 22.291], [6.256, 2.864, 17.686], [10.353, 9.083, 18.095], [7.465, 9.067, 23.395], [3.684, 2.075, 22.004], [2.048, 0.574, 19.286], [8.934, 5.57, 22.006], [6.21, 2.067, 21.808], [8.609, 0.317, 23.817], [8.77, 5.428, 14.373], [2.064, 5.243, 13.684], [2.216, 9.071, 23.399], [0.956, 5.351, 19.649], [3.36, 3.825, 23.818], [3.945, 5.739, 14.116], [5.358, 5.458, 18.212], [8.609, 3.816, 23.815], [4.799, 3.826, 22.292], [8.614, 7.319, 23.823], [7.461, 2.066, 23.392], [3.886, 0.111, 18.472], [4.332, 7.117, 16.368], [10.233, 0.273, 20.273], [2.214, 2.074, 23.394], [4.127, 7.252, 18.439], [0.918, 3.824, 23.768], [8.936, 9.067, 22.005], [9.276, 7.498, 18.138], [1.681, 7.269, 14.263], [10.053, 7.319, 22.297], [10.049, 3.818, 22.292], [0.965, 9.062, 21.814], [7.464, 5.568, 23.395], [2.812, 5.819, 18.965], [6.729, 9.134, 19.671], [3.365, 7.326, 23.825], [6.535, 2.194, 19.722], [0.968, 4.691, 15.192], [5.399, 0.245, 16.74], [7.472, 0.443, 19.571], [6.212, 9.065, 21.81], [6.172, 7.319, 23.768], [0.589, 2.026, 19.628], [10.247, 3.836, 20.24], [6.168, 3.822, 23.766], [2.213, 5.574, 23.398], [7.962, 5.565, 17.538], [0.96, 2.067, 21.81], [7.565, 3.86, 19.884], [9.82, 5.157, 16.053], [6.212, 5.569, 21.81], [9.898, 1.932, 18.078], [0.962, 5.568, 21.812], [4.935, 3.646, 20.138], [3.767, 1.972, 17.76], [3.36, 0.325, 23.816], [8.933, 2.066, 22.002], [2.724, 8.722, 18.661], [0.922, 7.318, 23.773], [0.918, 0.323, 23.767], [8.156, 0.529, 16.043], [6.684, 5.62, 19.754], [5.181, 7.189, 20.199], [10.05, 0.318, 22.292], [5.215, 8.989, 18.43], [6.891, 9.8, 16.367], [1.966, 3.502, 19.177], [9.507, 8.066, 13.398], [3.657, 4.206, 16.422], [4.936, 0.503, 20.097], [0.202, 8.091, 14.701], [6.359, 8.876, 15.008], [6.404, 1.478, 13.875], [2.402, 5.681, 11.511], [4.593, 5.504, 15.734], [4.704, 2.039, 15.441], [9.858, 7.28, 16.047], [4.245, 8.631, 14.208], [9.013, 6.44, 13.025], [7.106, 4.174, 16.913], [8.626, 3.376, 16.205], [7.834, 7.329, 19.699], [0.061, 7.302, 20.021], [5.604, 9.934, 12.361], [2.821, 0.535, 14.994], [9.349, 1.691, 16.475], [6.124, 4.62, 15.503]]}, "structure_after_r2SCAN": {"cell_angstrom": [10.5, 10.5, 29.0], "elements": "Si O O Si O O Si O O O O O O O O O O O Si Si O Si O O O O Si Si O O Si O O Si Si O Si O Si Si O O O O Si Si O O O O O O O Si Si O O O Si Si Si O O Si O O O Si O O O Si O Hf Hf O Hf O O O Hf O O Hf O O O O O O Hf Hf Hf O O O O Hf O Hf Hf O O Hf Hf O O Hf O Hf Hf O Hf O Hf O Hf O O O O O Hf O O Hf O O O Hf O O O O O O O O O O O Hf O Hf O Ge O O O O Ge O O O Ge Pr O Pr Ge Ge O O O O O Ge O", "tags": "11011001011100100110111101100100010001010000011110010010001101101000101011122212211221222112121122221112122112222112111122112212112121122122111211111111111111111111111", "positions_angstrom": [[4.904, 0.276, 11.192], [3.54, 6.87, 9.555], [6.627, 9.704, 5.319], [9.217, 0.304, 10.543], [7.716, 6.472, 12.03], [6.718, 4.893, 7.513], [4.509, 2.993, 8.226], [5.884, 2.946, 9.06], [7.6, 8.615, 7.611], [2.622, 3.232, 12.964], [5.257, 5.78, 11.176], [1.334, 0.905, 12.974], [5.556, 5.339, 5.176], [1.045, 4.351, 5.836], [4.404, 10.0, 9.844], [8.348, 3.036, 8.176], [1.243, 9.675, 5.45], [7.453, 4.906, 9.984], [0.926, 5.785, 10.875], [0.204, 8.68, 6.226], [3.872, 7.877, 12.082], [6.914, 0.692, 12.447], [3.652, 0.996, 11.878], [0.917, 7.193, 10.065], [4.457, 6.346, 7.295], [8.493, 0.471, 12.008], [3.869, 6.642, 11.119], [7.862, 9.688, 6.396], [9.864, 2.401, 6.139], [0.372, 4.44, 10.172], [4.021, 10.445, 8.335], [7.293, 3.114, 5.728], [2.915, 6.08, 5.202], [0.538, 2.852, 9.75], [3.371, 5.82, 8.358], [4.822, 3.277, 6.646], [7.117, 3.914, 8.756], [8.006, 10.052, 9.699], [1.555, 5.878, 6.092], [6.776, 6.175, 10.757], [3.652, 4.265, 8.775], [3.831, 10.454, 5.215], [1.917, 5.953, 7.673], [3.85, 1.557, 8.425], [6.113, 4.17, 6.174], [2.321, 1.89, 12.127], [6.634, 7.571, 9.895], [0.79, 9.588, 14.947], [6.149, 1.339, 11.108], [1.891, 1.73, 6.068], [5.171, 9.845, 7.354], [1.738, 2.255, 10.65], [8.015, 0.734, 6.884], [0.844, 2.901, 6.572], [1.52, 0.473, 14.547], [9.223, 9.119, 5.718], [2.683, 10.059, 7.5], [0.941, 3.118, 8.186], [10.536, 8.403, 9.389], [7.747, 8.517, 9.195], [2.395, 0.167, 6.013], [0.175, 5.736, 12.32], [0.641, 1.562, 15.396], [8.362, 2.306, 6.705], [10.469, 9.734, 10.349], [4.749, 7.971, 5.296], [0.517, 7.113, 5.834], [4.431, 6.442, 5.681], [9.101, 7.671, 9.449], [0.293, 8.938, 7.833], [9.806, 1.769, 10.032], [5.069, 9.499, 5.755], [7.966, 8.614, 17.498], [4.092, 3.657, 18.334], [1.34, 9.044, 19.492], [4.041, 8.815, 21.842], [5.158, 7.066, 22.131], [6.524, 0.063, 23.603], [0.249, 5.488, 17.822], [4.04, 5.32, 21.842], [5.156, 0.065, 22.128], [6.569, 2.615, 17.505], [10.716, 8.848, 17.936], [7.822, 8.809, 23.232], [4.041, 1.817, 21.84], [2.391, 0.337, 19.14], [9.292, 5.312, 21.843], [6.568, 1.809, 21.645], [8.966, 0.059, 23.653], [8.922, 5.281, 14.326], [2.281, 5.145, 13.611], [2.573, 8.813, 23.235], [1.256, 5.107, 19.491], [3.717, 3.567, 23.655], [4.184, 5.569, 13.984], [5.654, 5.225, 18.034], [8.966, 3.558, 23.652], [5.156, 3.568, 22.128], [8.971, 7.061, 23.659], [7.818, 1.808, 23.229], [4.219, -0.133, 18.321], [4.623, 6.916, 16.207], [10.581, 0.019, 20.111], [2.571, 1.815, 23.23], [4.439, 7.02, 18.284], [1.275, 3.566, 23.604], [9.293, 8.809, 21.842], [9.596, 7.3, 18.013], [1.926, 7.149, 14.178], [10.41, 7.061, 22.134], [10.406, 3.56, 22.129], [1.322, 8.804, 21.651], [7.821, 5.31, 23.232], [3.114, 5.6, 18.827], [7.037, 8.916, 19.506], [3.722, 7.068, 23.661], [6.878, 1.963, 19.554], [1.211, 4.541, 15.098], [5.686, -0.003, 16.551], [7.81, 0.214, 19.408], [6.569, 8.807, 21.647], [6.529, 7.061, 23.605], [0.917, 1.778, 19.466], [10.575, 3.577, 20.083], [6.525, 3.564, 23.603], [2.57, 5.316, 23.234], [8.214, 5.328, 17.383], [1.318, 1.809, 21.647], [7.895, 3.621, 19.708], [10.056, 4.954, 15.946], [6.569, 5.311, 21.646], [10.191, 1.683, 17.935], [1.319, 5.309, 21.649], [5.27, 3.413, 19.973], [4.104, 1.751, 17.658], [3.717, 0.067, 23.653], [9.29, 1.808, 21.839], [3.06, 8.502, 18.484], [1.279, 7.06, 23.61], [1.275, 0.065, 23.604], [8.486, 0.296, 15.843], [7.003, 5.38, 19.573], [5.502, 6.936, 20.032], [10.407, 0.06, 22.129], [5.546, 8.736, 18.245], [7.208, 9.58, 16.19], [2.262, 3.278, 18.994], [9.685, 7.969, 13.375], [3.931, 4.005, 16.282], [5.292, 0.213, 19.937], [0.441, 7.948, 14.618], [6.685, 8.658, 14.832], [6.612, 1.399, 13.822], [2.5, 5.651, 11.464], [4.876, 5.298, 15.574], [4.947, 1.879, 15.38], [10.146, 7.074, 15.94], [4.484, 8.531, 14.184], [9.111, 6.359, 13.027], [7.386, 3.937, 16.725], [8.916, 3.141, 16.042], [8.137, 7.101, 19.542], [0.381, 7.073, 19.88], [5.755, 9.878, 12.325], [3.124, 0.31, 14.854], [9.651, 1.468, 16.328], [6.373, 4.363, 15.328]]}, "notes_on_the_results": {"known_limit": "Where our DFT code holds a lanthanide's 4f shell in the core, it uses pslibrary's PAW files with an added f projector. That projector was set by agreement with VASP, so a repeat in VASP isn't wholly independent. "}, "run_times": ["melt and quench of 2 cells with the learned potential PET-MAD, 64 runs (167 atoms): 2,354 to 7,652 s each on 4 vCPUs (AMD EPYC, Intel Xeon).", "r²SCAN relaxation in our DFT code, 128 runs (167 atoms): 115 to 1,089 s each on 16 vCPUs (AMD EPYC, Intel Xeon).", "HSE06 single point in our DFT code, 4 runs (167 atoms): 449 to 905 s each on 16 vCPUs (AMD EPYC, Intel Xeon)."]}